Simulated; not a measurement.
{"formula": "Rb3Y(AsO4)2", "space_group": "P-3m1", "property": "orbital make-up of the electronic states", "method": {"name": "r²SCAN, with Löwdin's projections of the states", "program": "our DFT code", "known_error": "In our tests on 61 crystals, our DFT code and VASP agreed within 0.05 eV on a centre and 1 point on a share nine times in ten, but another choice of orbitals often changes a share by 10 to 60% of itself, and typically moves a centre by 0.1 eV, or by 0.3 for an early metal's d and 0.7 for a metal's p."}, "notes": ["Our DFT code projects the states on free atoms' orbitals, made orthogonal by Löwdin's method, and our own script averages over energy, so counts and shares are approximate.", "A shell's centre is the mean energy of the middle 80% of its filled states, over all its element's atoms, and its marks are the means around their 10% and 90% points. Its count includes its share of the bonds, so a formally empty shell has one too.", "What a shell has below the lowest energy that is counted, as in the 2s bands of N, O and F, is left out, so its count can be short.", "Energies are from the valence-band top, and states are counted down to −12 eV, or −17 for Rb 4p and As 4s. A shell may have gaps between its marks, so its centre is a mean and needn't be a level. Weight in a distant band can pull a mark far out, and the centre too.", "The shares of the highest filled and the lowest empty state are means over any states that are degenerate with them. Those within 0.3 eV can differ, since a flatter band nearby can outweigh that state.", "The d shell of Y is wide enough to take in part of the neighbours' states, so its weight in the filled states can be too high.", "These states are calculated without spin–orbit coupling, which would split Rb 4p.", "The remaining notes are on the crystal's structure and ground state.", "The gap in r²SCAN is typically 20 to 30% too narrow, by our tests."], "caution": "Some of these results are doubtful; see the notes after them.", "structure": {"cell": {"a": 5.922, "c": 7.964}, "sites": [["Rb", "1a", 0, 0, 0], ["Rb", "2d", "1/3", "2/3", 0.285], ["Y", "1b", 0, 0, 0.5], ["As", "2d", "1/3", "2/3", 0.7408], ["O", "2d", "1/3", "2/3", 0.948], ["O", "6i", 0.1784, 0.8216, 0.6632]], "relaxed_in": "r²SCAN", "starting_structure": "a calculated one, made by putting other elements into a structure from the Materials Project or the Crystallography Open Database and relaxing it with the learned potential PET-OMat"}, "values": {"filled_shells": {"Rb 4p": {"electrons_per_atom": 6.0, "centre_eV": -8.81, "lower_mark_eV": -9.0, "upper_mark_eV": -8.5}, "Y 4d": {"electrons_per_atom": 1.2, "centre_eV": -3.08, "lower_mark_eV": -7.1, "upper_mark_eV": -1.2}, "As 4s": {"electrons_per_atom": 0.5, "centre_eV": -7.8, "lower_mark_eV": -8.5, "upper_mark_eV": -7.5}, "As 4p": {"electrons_per_atom": 1.2, "centre_eV": -4.26, "lower_mark_eV": -5.3, "upper_mark_eV": -2.6}, "O 2p": {"electrons_per_atom": 5.0, "centre_eV": -1.9, "lower_mark_eV": -5.2, "upper_mark_eV": -0.3}}, "shares_within_0.3_eV_of_the_valence_band_top_percent": {"O 2p": 97, "As 4p": 1, "the rest": 2}, "shares_within_0.3_eV_of_the_conduction_band_bottom_percent": {"O 2p": 13, "As 4s": 10, "Y 4d": 3, "As 4p": 1, "the rest": 73}, "shares_of_the_highest_filled_state_percent": {"O 2p": 98, "the rest": 1}, "shares_of_the_lowest_empty_state_percent": {"O 2p": 11, "As 4s": 9, "Y 4d": 2, "the rest": 76}}, "ground_state": {"method": "r²SCAN", "program": "our DFT code", "energy_above_hull_meV_per_atom": 7, "magnetic_order": "none"}, "notes_on_the_results": {"notes": ["The highest energy at which Rb 4p holds most of the states is −8.59 eV, and the next band begins 0.45 eV above that.", "The rest of the states lies in shells that aren't named, such as most elements' outer s, or in no orbital, as between the atoms. At the conduction-band bottom it is so large that the named shells are a poor description. Most metals' empty p shells aren't projected on, so their neighbours' counts and shares take in part of that weight.", "The remaining notes are on the crystal's structure and ground state.", "The crystal lies 7 meV per atom above another structure of this formula, one built by analogy with a form of K₃LaAs₂O₈, in space group P2_1/m."]}, "run_times": {"this_property": ["Our DFT code, r²SCAN single point with density of states (14 atoms, 100 k-points, 847-point k-mesh for the density of states): 20 s on 16 vCPUs (Intel Xeon)."]}}